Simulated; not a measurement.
{"formula": "Ca4NpN4", "space_group": "C2/m", "property": "effective masses", "method": {"name": "r²SCAN without spin–orbit coupling or phonons, as the bare bands' conductivity masses, averaged over each edge's carriers at 300 K", "program": "The DFT code and BoltzTraP2 26.3.1"}, "notes": ["A carrier's mass is the harmonic mean over directions.", "The distance to the next band is the least at one k-point, among the states within 0.1 eV of the edge.", "The masses are averaged over magnetic domains.", "The moments are held in their order, which a real crystal may have lost at 300 K. Another order, even of nearly the same energy, can halve or double a heavy mass.", "Values are capped at 50 mₑ. A heavier mass is only rough, and the interpolation's noise can make it far too light.", "The magnetic cell is 4 times as large as the crystal's primitive cell. That folds the bands, so the next band can be the same one, brought from another wavevector.", "In reality an actinide's 5f bands are much changed by spin–orbit coupling and by correlation, which are left out, so the figures for any edge that is made of them are only a rough guide.", "The remaining notes are on the crystal's structure and ground state.", "A partly filled 5f shell has several states in r²SCAN, and a calculation can end in one that is up to 0.1 eV per atom above the lowest, with another gap and another ranking of the magnetic orders.", "The ground state's moments on neptunium are the spins alone, without the orbital moments that spin–orbit coupling brings. The real moments on neptunium, and their order, may be quite different, or they may vanish.", "r²SCAN puts the filled 5f levels of neptunium too high and the empty ones too low, so the real gap may be much wider than r²SCAN's.", "r²SCAN can choose the wrong magnetic order, or give one to a crystal that really has none."], "caution": "Some of these results are doubtful; see the notes after them.", "structure": {"cell": {"a": 11.698, "b": 3.53, "c": 8.628, "beta": 121.26}, "sites": [["Ca", "4i", 0.2021, 0, 0.8082], ["Ca", "4i", 0.3899, 0, 0.61], ["Np", "2a", 0, 0, 0], ["N", "4i", 0.1796, 0, 0.2666], ["N", "4i", 0.4158, 0, 0.0865]], "relaxed_in": "r²SCAN", "starting_structure": "a calculated one from the Alexandria database"}, "values": {"electron_mass_mₑ": 3.3, "electron_masses_by_direction_mₑ": {"along b": 1.6, "along a": 3.9, "normal to the ab plane": "over 50"}, "electron_density_of_states_mass_mₑ": 4.7, "effective_density_of_conduction_states_at_300_K_per_cm3": 2.6e+20, "distance_to_the_next_conduction_band_of_its_spin_eV": 0.16, "hole_mass_mₑ": 3.3, "hole_masses_by_direction_mₑ": {"along b": 2.0, "at 13° from the normal to the bc plane": 2.8, "at 13° from c": 14}, "hole_density_of_states_mass_mₑ": 4.6, "effective_density_of_valence_states_at_300_K_per_cm3": 2.5e+20, "distance_to_the_next_valence_band_of_its_spin_eV": 0.07}, "ground_state": {"method": "r²SCAN", "program": "dft", "energy_above_hull_meV_per_atom": 24, "magnetic_order": "antiferromagnetic"}, "notes_on_the_results": {"notes": ["Electrons: 1.55 mₑ along b, 3.87 along a and 230 normal to the ab plane, with a harmonic mean of 3.30. Their density-of-states mass, with all bands and valleys, is 4.69 mₑ. At the edge's own wavevector, the next band of its spin lies 0.35 eV higher. Among the states within 0.1 eV of the edge, that vertical distance falls to about 0.16 eV.", "The gap of these bands, 0.51 eV, is well under HSE06's, 1.07, so their edges may be other states than the real ones, or have other shapes.", "The remaining notes are on the crystal's structure and ground state.", "The ground state's band edges weren't searched for again with spin–orbit coupling, so its gap with that may be too wide."], "on_the_method": {"known_error": "We have no test on magnets or on bands as narrow as its electrons' and holes', whose masses depend strongly on the functional, and whose real carriers often hop as small polarons."}}, "run_times": {"this_property": ["r²SCAN single point with band energies, 5 runs (36 atoms, 80 k-points, spin-polarised): from 4.8 min (bands at 265 k-points) to 14 min (bands at 320 k-points) on 16 vCPUs, summing to 42 min.", "BoltzTraP2, band interpolation and Boltzmann transport (36 atoms, 16 bands, 562 irreducible k-points): 9 s on 4 vCPUs (AMD EPYC).", "Together these used 11 vCPU-hours."]}}